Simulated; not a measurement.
{"formula": "Ti2Ge3Si", "space_group": "Pmma", "property": "surface energy and work function", "of": {"face": "(0 1 0)", "terminations": ["TiGeSi, with TiGe2 at 1.80 Å beneath it as cut", "TiGe2, with TiGeSi at 1.81 Å beneath it as cut"]}, "method": {"name": "r²SCAN on a slab", "program": "dft", "known_error": "In our r²SCAN tests, work functions were 0.2 eV too low on average and up to 0.7 (37 faces of 16 crystals), and five elements' mean surface energies within 21% of measurement; compounds' are untested."}, "notes": ["The surface stress is rough: in our test on one face of a metal, it went from 0.8 to 1.9 N/m with the mesh and the thickness.", "The cut breaks 27.0 Ti–Ge (2.64 to 3.02 Å), 7.7 Ge–Si (2.56 Å) and 3.9 Ti–Si (2.71 Å) bonds per nm², for the two new faces together.", "The slab's two sides differ, so its energy and stress are their means, and any pair of numbers is in the order of the terminations.", "The slab is bare and stoichiometric. A learned potential (PET-OMat) chose its cut and starting positions, from which r²SCAN relaxed it, with its middle held. A reconstruction may have been missed, and no other thickness was tried."], "structure": {"cell": {"a": 3.639, "b": 3.61, "c": 14.252}, "sites": [["Ti", "2e", 0.25, 0, 0.1079], ["Ti", "2f", 0.25, 0.5, 0.6076], ["Ge", "2e", 0.25, 0, 0.4379], ["Ge", "2e", 0.25, 0, 0.7497], ["Ge", "2f", 0.25, 0.5, 0.9379], ["Si", "2f", 0.25, 0.5, 0.2499]], "relaxed_in": "r²SCAN", "starting_structure": "an ordered model of a disordered alloy, made by putting other elements into a structure from the Materials Project or the Crystallography Open Database and relaxing it with the learned potential PET-OMat", "slab": {"atoms": 36, "thickness_A": 10.8, "surface_cell": {"a": 3.64, "b": 14.25, "gamma": 90.0}}}, "values": {"mean_surface_energy_J_per_m2": 1.78, "work_function_eV": [4.42, 4.4], "mean_tensile_surface_stress_averaged_over_directions_N_per_m": 1.6, "outer_atoms_move_out_from_slab_middle_A": [{"Ti": -0.16, "Ge": 0.15, "Si": 0.0}, {"Ti": -0.2, "Ge": {"least": 0.03, "greatest": 0.14}}]}, "ground_state": {"method": "r²SCAN", "program": "dft", "energy_above_hull_meV_per_atom": 54, "magnetic_order": "none"}, "notes_on_the_results": {"notes": ["Another cut of this face gives 1.76 J/m²."]}, "run_times": {"this_property": ["The learned potential PET-OMat, first guess at the structure, which DFT may not use (12 atoms): 8 s on 4 vCPUs (Intel Xeon).", "The learned potential PET-OMat, screening and relaxations of candidate slabs, 3 runs (at most 112 atoms): from 31 s (1 face) to 1.9 min (13 faces) on 16 vCPUs (Intel Xeon), summing to 3.0 min.", "r²SCAN relaxation in a fixed cell, 5 runs (cell with vacuum): from 9 s (12 atoms, 100 k-points, 4 steps) to 45 s (36 atoms, 30 k-points, 6 steps) on 16 vCPUs (AMD EPYC), summing to 2.3 min.", "r²SCAN single point, 2 runs (12 atoms, 225 k-points, cell with vacuum): 30 s each on 4 vCPUs (AMD EPYC).", "r²SCAN single point, 6 runs: from 14 s (12 atoms, 1,125 k-points) to 40 s (36 atoms, 60 k-points, cell with vacuum) on 16 vCPUs (AMD EPYC), summing to 2.8 min.", "Together these used 2.2 vCPU-hours.", "These runs were for 5 cuts of its faces together."]}}